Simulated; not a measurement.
{"material": "amorphous SiO₂/largely crystalline HfO₂ with an oxide layer of 50% Hg and 50% Mo", "family": "dipole layers between amorphous silica and largely crystalline hafnia", "design": {"dopant": "Mo", "codopant": "Hg", "share": 50}, "added_cations_1e14_per_cm2": {"Hg": 3.63, "Mo": 3.63}, "method": "Learned potentials made this structure. NEP89 quenched the two films, and PET-MAD relaxed them, and then, with every mass set to 25 u, melted the middle of the stack at 5000 K, held it at 3200 K for 4.5 ps, cooled it to 1400 K in 9 ps and then to 100 K, and relaxed it. r²SCAN at 500 eV (PAW, Γ point, dipole correction) then relaxed it for up to 12 steps, towards 0.12 eV/Å. Atoms tagged 0 stayed where the potentials put them, and those tagged 2 moved as one body. The undoped stacks' and crystalline oxides' values were calculated beforehand in the DFT code, with the same PAW files. A threshold shift is the vacuum step of a blank, which is the same stack with a layer of HfO₂, less this stack's.", "check_against_measurements": "This method missed its check: for six elements, differences between mean shifts were 0.32 V off, where 0.25 was allowed and predicting no change gives 0.44. That supports a large change's direction, and not its size. The other quantities are unchecked. No measured shift was compared for Hg. No measured shift was compared for Mo.", "limits": "There is no silicon channel, gate metal or fixed charge, and the layer was put at the interface by hand. The potentials have no explicit long-range electrostatics. PET-MAD's energies favour large dipoles more than r²SCAN's do, so it probably exaggerates differences between layers. The slab's free faces can set its gap. The melt's height is fixed by an assumed volume for each oxide, which the added thickness mostly repeats.", "note": "This is one small glass. Its step scatters from glass to glass by 0.6 to 1.2 V, depending on the layer, so only the mean of many is a prediction. A state's shares are as the DFT code divides it among the atoms, and another division would give other shares.", "zero_of_the_shifts": "The blank only adds HfO₂ to HfO₂, which should shift nothing, yet its vacuum step lies 0.26 ± 0.05 V from that of the stack with no layer, for an unknown cause. So the zero of these shifts is unsure by about that much, and those from the blank were mostly more negative than the measured ones.", "threshold_shift_of_all_cells_V": {"mean": -0.669, "standard_error": 0.073, "cells": 98, "mean_from_the_stack_with_no_layer": -0.416}, "r2SCAN": {"vacuum_step_hafnia_less_silica_eV": -0.92, "slab_gap_eV": 2.373, "highest_filled_state_shares": {"O": 0.93, "Si": 0.0, "Hf": 0.04, "Hg": 0.02, "Mo": 0.01}, "lowest_empty_state_shares": {"O": 0.37, "Si": 0.0, "Hf": 0.04, "Hg": 0.05, "Mo": 0.55}, "threshold_shift_V": -0.497, "largest_force_left_eV_per_angstrom": 0.096, "dopants": {"Hg": {"effective_coordination_number": 2.29, "oxygen_bond_angstrom": 2.043, "share_of_its_oxygens_on_Si": 0.3, "share_of_its_oxygens_on_Hf": 0.6}, "Mo": {"effective_coordination_number": 4.49, "oxygen_bond_angstrom": 1.822, "share_of_its_oxygens_on_Si": 0.11, "share_of_its_oxygens_on_Hf": 0.68}}, "Si_O_Si_bridges": 45, "oxygens_on_one_Si": 6, "O_O_bonds": 0}, "structure_from_the_learned_potentials": {"cell_angstrom": [10.5, 10.5, 30.0], "elements": "O O O O O O Si O O O O O Si Si O O Si O O Si O O Si Si O O O Si O Si Si O O O O O Si O O O Si O O Si Si Si O Si Si Si Si Si O O Si Si O O O O O Si O O Si O O O O O O O Hf O Hf Hf O Hf Hf Hf O Hf O O O O O O O Hf Hf O Hf Hf O O O O Hf O O O Hf O O O O Hf O O O O O Hf O O O Hf Hf Hf O Hf O O O Hf Hf O O O O O O O O O O Hf Hf O O O Hf O O O Hg O Hg O Mo O O O Hg O Mo O O Mo O O O O O Hg Mo O", "tags": "110111010000111101000011111101010110011010100010111110011111100110000001211121212222122121212111212211212112111221112111122221221122122221211122111111111111111111111111", "positions_angstrom": [[8.676, 3.671, 11.679], [4.635, 9.937, 12.474], [5.738, 10.232, 6.318], [0.853, 9.39, 15.58], [1.305, 7.061, 14.544], [4.592, 1.533, 10.398], [6.43, 6.566, 7.547], [0.238, 7.291, 12.123], [1.25, 0.537, 7.431], [0.655, 1.933, 5.311], [3.642, 8.702, 6.756], [6.142, 5.999, 9.068], [3.811, 5.268, 12.164], [5.244, 6.988, 10.018], [10.06, 1.335, 9.117], [7.821, 1.217, 11.63], [0.728, 7.141, 7.948], [2.204, 1.797, 9.501], [9.621, 7.134, 5.401], [8.644, 1.46, 8.286], [10.139, 5.967, 7.705], [3.02, 0.403, 5.638], [1.966, 8.549, 14.663], [0.749, 1.318, 12.907], [3.725, 3.969, 11.204], [6.252, 3.353, 11.133], [8.728, 9.594, 10.23], [0.972, 6.288, 13.165], [0.461, 9.756, 5.206], [8.752, 10.403, 11.664], [0.999, 1.764, 8.468], [4.709, 6.386, 11.412], [2.16, 6.698, 7.295], [0.767, 7.313, 9.554], [8.702, 6.998, 10.557], [4.944, 6.432, 6.832], [1.363, 0.512, 5.815], [7.832, 2.467, 9.285], [10.206, 0.232, 12.246], [7.773, 0.113, 8.06], [3.434, 0.731, 9.638], [8.379, 9.39, 5.889], [0.554, 2.74, 12.151], [7.14, 9.61, 6.946], [4.124, 10.233, 6.696], [3.674, 7.267, 7.467], [4.695, 2.316, 12.946], [10.28, 2.947, 6.296], [10.306, 6.675, 10.683], [7.85, 8.347, 10.855], [3.056, 10.061, 12.208], [7.68, 2.672, 10.893], [10.495, 4.988, 13.321], [0.056, 8.493, 7.352], [9.87, 8.713, 5.899], [4.786, 2.751, 11.41], [7.942, 9.096, 12.373], [2.224, 8.995, 13.128], [2.361, 5.837, 12.486], [4.483, 4.844, 13.604], [0.079, 5.064, 10.728], [9.252, 5.818, 6.349], [8.962, 2.128, 6.834], [6.293, 8.166, 10.464], [10.196, 4.083, 11.979], [9.746, 4.379, 5.705], [3.961, 7.389, 9.062], [6.796, 8.162, 7.61], [7.65, 5.815, 6.754], [4.055, 0.388, 8.189], [0.745, 3.134, 7.611], [2.955, 9.971, 10.56], [5.255, 6.781, 23.264], [7.142, 9.939, 19.17], [5.26, 5.66, 19.235], [8.893, 0.651, 19.285], [5.254, 2.897, 24.737], [5.4, 0.547, 19.477], [3.505, 4.193, 24.367], [0.289, 0.819, 16.416], [1.755, 2.897, 24.74], [7.006, 9.444, 24.365], [0.005, 0.414, 22.979], [7.005, 2.943, 22.783], [4.247, 6.851, 20.45], [5.258, 8.149, 24.735], [5.255, 0.089, 24.789], [8.774, 4.396, 20.872], [3.503, 2.942, 22.782], [8.547, 5.908, 19.471], [3.505, 9.443, 24.365], [5.267, 6.689, 17.389], [7.003, 4.193, 24.367], [0.06, 3.346, 20.721], [5.368, 1.74, 21.106], [0.046, 2.035, 19.209], [3.505, 0.415, 22.976], [6.708, 5.926, 15.022], [8.753, 6.779, 23.265], [0.008, 8.194, 22.779], [5.03, 1.136, 17.4], [8.728, 1.776, 21.099], [0.005, 9.441, 24.366], [1.765, 1.834, 21.142], [3.506, 5.666, 22.978], [1.734, 4.375, 20.71], [7.018, 4.612, 19.023], [1.755, 6.779, 23.263], [1.491, 7.019, 21.236], [0.218, 10.241, 18.373], [5.332, 9.385, 20.845], [8.756, 8.148, 24.736], [8.755, 0.09, 24.794], [7.329, 8.668, 20.725], [6.837, 7.064, 19.751], [3.532, 10.008, 19.176], [0.006, 2.941, 22.785], [7.041, 3.195, 20.628], [1.768, 0.707, 19.392], [3.587, 2.829, 17.364], [3.567, 2.239, 15.243], [5.256, 1.53, 23.265], [3.506, 8.192, 22.78], [1.755, 5.339, 24.79], [5.255, 5.339, 24.792], [3.438, 3.412, 20.705], [1.755, 1.529, 23.267], [8.756, 2.898, 24.74], [1.471, 9.706, 20.931], [5.284, 4.355, 20.916], [8.751, 5.339, 24.793], [7.004, 5.665, 22.978], [8.838, 0.57, 17.121], [7.009, 8.194, 22.78], [1.755, 8.147, 24.734], [7.008, 0.417, 22.977], [1.756, 0.088, 24.793], [3.398, 8.567, 20.623], [0.004, 4.193, 24.369], [9.997, 2.84, 16.422], [3.486, 1.983, 19.27], [9.263, 9.546, 20.574], [8.757, 1.53, 23.268], [0.003, 5.665, 22.979], [1.713, 8.1, 19.165], [1.997, 1.363, 17.301], [0.198, 8.01, 17.104], [6.53, 2.621, 14.703], [7.457, 1.61, 16.147], [1.991, 4.117, 16.877], [0.245, 4.31, 17.062], [8.099, 6.662, 17.356], [6.682, 8.714, 15.668], [10.269, 5.673, 16.162], [4.089, 10.087, 16.494], [3.345, 8.504, 15.504], [0.374, 8.212, 20.446], [4.942, 4.0, 16.284], [8.964, 7.1, 21.142], [6.691, 6.99, 16.337], [10.179, 4.678, 18.761], [0.465, 1.317, 14.486], [2.289, 0.946, 12.578], [7.088, 1.894, 19.099], [9.906, 7.456, 18.955], [5.738, 9.255, 13.951], [4.856, 3.284, 14.604], [3.841, 4.34, 18.755]]}, "structure_after_r2SCAN": {"cell_angstrom": [10.5, 10.5, 30.0], "elements": "O O O O O O Si O O O O O Si Si O O Si O O Si O O Si Si O O O Si O Si Si O O O O O Si O O O Si O O Si Si Si O Si Si Si Si Si O O Si Si O O O O O Si O O Si O O O O O O O Hf O Hf Hf O Hf Hf Hf O Hf O O O O O O O Hf Hf O Hf Hf O O O O Hf O O O Hf O O O O Hf O O O O O Hf O O O Hf Hf Hf O Hf O O O Hf Hf O O O O O O O O O O Hf Hf O O O Hf O O O Hg O Hg O Mo O O O Hg O Mo O O Mo O O O O O Hg Mo O", "tags": "110111010000111101000011111101010110011010100010111110011111100110000001211121212222122121212111212211212112111221112111122221221122122221211122111111111111111111111111", "positions_angstrom": [[8.719, 3.685, 11.668], [4.689, 10.007, 12.522], [5.738, 10.232, 6.318], [0.937, 9.442, 15.586], [1.367, 7.104, 14.526], [4.612, 1.59, 10.366], [6.43, 6.566, 7.547], [0.258, 7.325, 12.121], [1.25, 0.537, 7.431], [0.655, 1.933, 5.311], [3.642, 8.702, 6.756], [6.142, 5.999, 9.068], [3.843, 5.304, 12.168], [5.258, 7.007, 10.014], [10.062, 1.332, 9.11], [7.852, 1.232, 11.624], [0.728, 7.141, 7.948], [2.203, 1.789, 9.501], [9.621, 7.134, 5.401], [8.644, 1.46, 8.286], [10.139, 5.967, 7.705], [3.02, 0.403, 5.638], [2.035, 8.58, 14.678], [0.781, 1.348, 12.891], [3.768, 4.019, 11.19], [6.292, 3.382, 11.134], [8.754, 9.616, 10.212], [1.01, 6.328, 13.159], [0.461, 9.756, 5.206], [8.789, 10.422, 11.65], [0.999, 1.764, 8.468], [4.745, 6.426, 11.423], [2.16, 6.698, 7.295], [0.78, 7.336, 9.547], [8.726, 7.023, 10.548], [4.944, 6.432, 6.832], [1.363, 0.512, 5.815], [7.846, 2.477, 9.284], [10.242, 0.259, 12.224], [7.773, 0.113, 8.06], [3.457, 0.752, 9.642], [8.379, 9.39, 5.889], [0.596, 2.772, 12.135], [7.14, 9.61, 6.946], [4.124, 10.233, 6.696], [3.674, 7.267, 7.467], [4.71, 2.347, 12.922], [10.28, 2.947, 6.296], [10.329, 6.703, 10.686], [7.877, 8.373, 10.842], [3.115, 10.101, 12.228], [7.713, 2.689, 10.894], [10.536, 5.023, 13.312], [0.056, 8.493, 7.352], [9.87, 8.713, 5.899], [4.819, 2.794, 11.394], [7.981, 9.114, 12.356], [2.297, 9.028, 13.143], [2.39, 5.879, 12.459], [4.506, 4.88, 13.608], [0.106, 5.097, 10.725], [9.252, 5.818, 6.349], [8.962, 2.128, 6.834], [6.321, 8.186, 10.439], [10.234, 4.112, 11.976], [9.746, 4.379, 5.705], [3.961, 7.389, 9.062], [6.796, 8.162, 7.61], [7.65, 5.815, 6.754], [4.055, 0.388, 8.189], [0.745, 3.134, 7.611], [3.03, 9.988, 10.581], [5.398, 6.898, 23.27], [7.262, 10.027, 19.172], [5.402, 5.73, 19.205], [8.992, 0.766, 19.279], [5.397, 3.014, 24.743], [5.506, 0.624, 19.491], [3.648, 4.31, 24.373], [0.386, 0.922, 16.424], [1.898, 3.015, 24.746], [7.149, 9.561, 24.371], [0.148, 0.532, 22.985], [7.148, 3.061, 22.789], [4.324, 6.97, 20.302], [5.4, 8.266, 24.741], [5.398, 0.207, 24.795], [8.917, 4.501, 20.892], [3.646, 3.06, 22.788], [8.69, 5.986, 19.474], [3.648, 9.561, 24.371], [5.447, 6.657, 17.3], [7.146, 4.31, 24.373], [0.217, 3.458, 20.73], [5.474, 1.862, 21.109], [0.169, 2.143, 19.223], [3.648, 0.533, 22.981], [6.916, 5.796, 14.994], [8.896, 6.897, 23.271], [0.151, 8.311, 22.784], [5.128, 1.138, 17.393], [8.845, 1.883, 21.096], [0.148, 9.558, 24.372], [1.91, 1.945, 21.139], [3.649, 5.783, 22.984], [1.899, 4.474, 20.717], [7.172, 4.68, 19.025], [1.897, 6.897, 23.269], [1.668, 7.171, 21.25], [0.312, 10.371, 18.343], [5.454, 9.482, 20.857], [8.898, 8.266, 24.742], [8.897, 0.207, 24.8], [7.448, 8.755, 20.714], [6.967, 7.138, 19.76], [3.636, 10.074, 19.183], [0.149, 3.058, 22.791], [7.176, 3.298, 20.633], [1.884, 0.797, 19.39], [3.731, 2.861, 17.356], [3.618, 2.315, 15.233], [5.399, 1.647, 23.27], [3.649, 8.31, 22.786], [1.898, 5.456, 24.796], [5.397, 5.457, 24.798], [3.595, 3.494, 20.702], [1.898, 1.647, 23.273], [8.899, 3.016, 24.746], [1.571, 9.836, 20.931], [5.426, 4.493, 20.926], [8.894, 5.456, 24.799], [7.146, 5.783, 22.983], [8.924, 0.72, 17.111], [7.151, 8.311, 22.785], [1.897, 8.265, 24.74], [7.15, 0.535, 22.983], [1.899, 0.206, 24.798], [3.483, 8.647, 20.633], [0.147, 4.311, 24.375], [10.159, 2.936, 16.436], [3.616, 2.042, 19.267], [9.382, 9.663, 20.571], [8.9, 1.648, 23.274], [0.146, 5.783, 22.985], [1.751, 8.229, 19.168], [2.114, 1.433, 17.293], [0.219, 8.164, 17.13], [6.616, 2.625, 14.569], [7.593, 1.705, 16.03], [2.16, 4.201, 16.914], [0.414, 4.404, 17.084], [8.255, 6.632, 17.335], [6.869, 8.622, 15.548], [10.441, 5.742, 16.16], [4.17, 10.097, 16.502], [3.421, 8.524, 15.507], [0.468, 8.334, 20.474], [5.133, 3.971, 16.269], [9.114, 7.221, 21.142], [6.881, 6.918, 16.262], [10.353, 4.789, 18.784], [0.499, 1.356, 14.467], [2.321, 0.976, 12.563], [7.185, 1.984, 19.106], [9.959, 7.582, 18.954], [5.8, 9.254, 13.956], [4.933, 3.311, 14.578], [4.028, 4.371, 18.738]]}, "run_times": ["melt and quench of 2 cells with the learned potential PET-MAD, 64 runs (168 atoms): 3,523 to 6,731 s each on 4 vCPUs (AMD EPYC, Intel Xeon).", "r²SCAN relaxation, 121 runs (168 atoms): 166 to 1,417 s each on 16 vCPUs (AMD EPYC, Intel Xeon).", "HSE06 single point, 3 runs (168 atoms): 482 to 1,076 s each on 16 vCPUs (AMD EPYC, Intel Xeon)."]}